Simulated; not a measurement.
{"property": "binding of a point defect to a dislocation", "host": "InP", "host_structure": "zinc-blende", "dislocation": "30° Shockley partial", "burgers_vector": "1/6⟨112⟩, 2.41 Å long", "line": "⟨110⟩", "glide_plane": "{111}", "core": "In core", "form": "glide set, with its core atoms paired along the line", "defect": "Mn in place of In", "series": ["Substitutes for In, and its vacancy, at the 30° Shockley partial (In core) in InP, by defect", "Mn in place of In at the dislocations of InP, by dislocation"], "definition": "The defect's energy in the perfect crystal less that at its best place found at the core, each over the same cell without it, so that a positive value means attraction. The defect is defined by the atoms added and removed, and may take any shape. The main value has the Fermi level 65% of the way up each method's own gap, which is about as near to the middle as the clean cores stay neutral in HSE06, and on each side the charge that HSE06 makes stable there, among those found. The cores' own bands keep their filling.", "cell": "A periodic cell of 576 atoms, 16.7 Å long along the line, has two straight dislocations of opposite sign, joined by a ribbon of intrinsic stacking fault. Each lies 20 Å from the nearest other, and the cell was strained to cancel its mean stress, except along the line. The two cores are chemically unlike, and can carry opposite charges, which shifts each one's electrostatic potential. One dislocation takes the defect.", "method": "Plane-wave PAW DFT in our DFT code, at 0 K, with no vibrations or spin–orbit coupling. Every run has a cutoff of 330 eV (the middle of its fade, and below the program's default for many elements) and Gaussian smearing of 0.01 eV. r²SCAN relaxed the structures, at its own lattice. The values in HSE06 and a dielectric-dependent r²SCAN hybrid (10.3% exact exchange, which is 1/ε∞ in r²SCAN) are single points on those. Each supercell's energy follows our DFT code's search for lower electronic states, magnetic ones included. The reference is a perfect supercell of 576 atoms with the same length along the line. Forces are under 0.02 eV/Å, at the k-point (¼, ¼, ¼). Charged cells have Kumagai and Oba's correction, with r²SCAN's static permittivity (a mean of 12.7), and the two cells are aligned by the potential at the atoms farthest from the cores. A charge counts only where our own test finds its carriers bound to the defect, and not spread through the cell or along a core. A carrier that only a hybrid's own relaxation would trap is missed.", "search": "At the core the learned potential PET-OMat made 62 relaxations, from unlike sites and from random leaps. At each charge of the main search another learned potential relaxed 42 starts. DFT relaxed 24 structures: the lowest of those and some sites picked for their strain or bonding, and at other charges its own lowest and some with a bond opened, and some for their likeness to the crystal's best. The perfect crystal was searched likewise, with 5 in DFT.", "known_errors": "This kind of calculation missed its small check against measurements. In Si, r²SCAN binds neutral O 44% and neutral B 90% more strongly than measured, and neutral Au 53% more weakly, though measurements average over sites. A weaker check of sites, mostly against images of nitride alloys, passed with 9 of 10: in eight cases in GaN, AlN and diamond (four from one experiment) r²SCAN puts the solute on the observed side of the core, as its size alone would, and in GaN it picks the dislocation that gathers more Al, but not the one that gathers more Mg. Binding energies in other hosts, and the charge levels, are unchecked. In 15 repeats, a cell with 1.8 times the atoms changed r²SCAN's binding by 0.025 eV (3%) on average, and by up to 0.08 eV (20%) for a charged dopant in GaAs. In 5, a longer line changed it by 0.016 eV (1%) on average. In 29 random cases, two searches from different seeds, one twice as wide and neither with exchanges of atoms, gave main values within 0.05 eV in 25. For a vacancy and an interstitial in SiC they differed by 0.6 and 0.7 eV (19 and 66%). In 6 cases the energy at some charge differed by over 0.1 eV, so the other charges and the levels are less sure. On 67 bindings in 14 semiconductors, r²SCAN in VASP differed by 0.024 eV (2%) on average, and at most by 0.18 eV (43%), for Cu in InP. That leaves out five in which VASP ended in another spin state, and those in which it gave no value. In 58 tests of r²SCAN, PBEsol and RPBE on small cells, these settings gave forces within 0.5% of those at 600 eV with the default cores.", "doubts": ["A charged defect's binding here includes the electrostatic potential of a charged line, which depends on the distance to the other core, and in a real crystal on its screening."], "charge": {"at_the_core": 1, "in_the_perfect_crystal": -1}, "binding_energy_eV": {"r²SCAN": 0.4, "HSE06": 0.57, "dielectric-dependent r²SCAN hybrid": 0.36}, "agreement": "All find attraction. They span 0.21 eV, or 47% of their mean size.", "by_charge": {"+3": {"r²SCAN at the core": "3 P at 2.38 Å, 5.0 μB, but not stable while the clean core is neutral, so the core itself may hold these carriers", "r²SCAN in the perfect crystal": "not calculated"}, "+2": {"r²SCAN at the core": "3 P at 2.38–2.39 Å, 4.0 μB, but not stable while the clean core is neutral, so the core itself may hold these carriers", "r²SCAN in the perfect crystal": "leaves holes in a band"}, "+1": {"r²SCAN at the core": "3 P at 2.38–2.39 Å, 5.0 μB", "r²SCAN in the perfect crystal": "4 P at 2.42 Å, 3.0 μB", "binding_eV": {"r²SCAN": 1.57, "HSE06": 2.26}}, "0": {"r²SCAN at the core": "3 P at 2.36–2.43 Å, 4.0 μB", "r²SCAN in the perfect crystal": "4 P at 2.43 Å, 4.0 μB", "binding_eV": {"r²SCAN": 0.67, "HSE06": 0.88}}, "−1": {"r²SCAN at the core": "4 P at 2.45–2.55 Å, 5.0 μB", "r²SCAN in the perfect crystal": "4 P at 2.46 Å, 5.0 μB", "binding_eV": {"r²SCAN": -0.04, "HSE06": -0.02}}, "−2": {"r²SCAN at the core": "changes the other dislocation's bonds, probably by passing carriers to it", "r²SCAN in the perfect crystal": "leaves electrons in a band"}}, "charge_levels": {"about": "Transitions between the charges that count, in eV above the perfect crystal's valence edge, so with no shallow, hydrogen-like ones. HSE06 has only the charges that r²SCAN makes stable, or nearly so, in or near its gap, at the core or in the crystal. The core's are given only within the window in which the clean core stays neutral, as judged by the clean array's bands and by opening a bond to trap two carriers.", "r²SCAN": {"crystal's_gap": 1.03, "in_the_perfect_crystal": {"0/−1": 0.17}, "window": [0.56, 1.01], "at_the_core": {"+1/−1": 0.89}, "binding_eV_with_the_Fermi_level_at_the_window's_ends": [0.62, -0.04]}, "HSE06": {"crystal's_gap": 1.36, "in_the_perfect_crystal": {"0/−1": 0.11}, "window": [0.83, 1.33], "at_the_core": {"+1/−1": 1.18}, "binding_eV_with_the_Fermi_level_at_the_window's_ends": [0.67, -0.02]}}, "by_place": {"about": "r²SCAN's binding at each unlike place that it relaxed, with the charge 0 there and in the perfect crystal. It leaves out 2 where the defect didn't hold that charge or the other dislocation changed, which may be lower.", "columns": ["x from the core's middle (Å)", "y", "the clean site's volume (% over the crystal's)", "nearest atoms", "binding (eV)"], "rows": [[0.1, 0.8, 5.0, "3 P at 2.36–2.43 Å", 0.67], [0.1, 0.8, 4.2, "3 P + 1 In at 2.36–2.94 Å", 0.66], [-1.1, 4.0, -1.8, "4 P at 2.42–2.44 Å", 0.51], [-1.1, 4.1, -4.1, "4 P at 2.43–2.45 Å", 0.44]]}, "structures_in_r²SCAN": {"about": "Of the main states. Atoms are given in Å from the guest, with z along the line, and at the core y normal to {111}. The crystal's nearest neighbours are 2.56 Å apart. A Löwdin charge depends on its basis, and suits only a comparison of the two places.", "clean_core": {"period_ang": 8.35, "in_8.35_ang_of_line": {"rings_of_3_4_5_or_7_atoms": {"5": 3}, "atoms_without_their_four_usual_neighbours": {"In bonded to 1 In and 3 P": 2}}, "shortest_and_longest_bonds_ang": {"In–P": [2.51, 2.65], "In–In": [2.8, 2.8]}, "least_and_greatest_bond_angle_deg": [89, 128]}, "at_the_core": {"ang_from_the_core's_middle": 0.8, "side": "the extra half-plane's (compressed)", "clean_site's_Voronoi_volume_percent_over_the_crystal's": 5.0, "clean_site's_neighbours": {"In": 1, "P": 3}, "electron's_potential_energy_at_the_clean_site_over_the_far_atoms'_eV": 0.58, "nearest_atoms": "3 P at 2.38–2.39 Å", "ang_off_its_site": 0.8, "host_atoms_that_moved_over_0.3_bonds": 0, "Lowdin_charge_e": 1.08, "moment_added_to_the_cell_muB": 5.0, "guest's_Hirshfeld_moment_muB": 4.45, "charge_correction_eV": 0.06, "atoms": ["Mn 0.00 0.00 0.00", "P 2.09 -1.08 -0.39", "P 0.03 2.38 0.16", "P -2.05 -1.06 0.60", "In -3.29 -0.23 -1.54", "In 3.35 -0.21 1.68", "In -1.15 3.25 -1.91", "In 2.40 3.25 -0.07", "In -1.19 3.26 2.20", "In 1.89 -3.62 -0.73", "In -1.87 -3.60 0.88", "In 3.44 -0.23 -2.37", "In -3.41 -0.22 2.58", "In -0.02 0.00 4.29", "P -2.04 -1.04 -3.63", "P 2.15 -1.11 3.81", "P -3.52 2.32 -1.73", "P -0.57 -4.42 -1.15"]}, "in_the_perfect_crystal": {"nearest_atoms": "4 P at 2.46 Å", "ang_off_its_site": 0.0, "host_atoms_that_moved_over_0.3_bonds": 0, "Lowdin_charge_e": 1.09, "moment_added_to_the_cell_muB": 5.0, "guest's_Hirshfeld_moment_muB": 4.35, "charge_correction_eV": 0.05, "atoms": ["Mn 0.00 0.00 0.00", "P 1.16 -0.82 -2.01", "P 1.16 -0.82 2.01", "P -2.32 -0.82 0.00", "P 0.00 2.46 0.00", "In -2.41 -3.35 0.00", "In -3.59 -0.02 -2.05", "In -1.18 3.39 -2.05", "In 1.20 -3.35 -2.09", "In 2.36 3.39 0.00", "In 3.56 -0.02 -2.09", "In 1.20 -3.35 2.09", "In -3.59 -0.02 2.05", "In -1.18 3.39 2.05", "In 3.56 -0.02 2.09", "In 0.02 -0.02 -4.13", "In 0.02 -0.02 4.13"]}}, "run_times": ["r²SCAN relaxation of the host alone in the dipole's cell, with a search for lower electronic states, in our DFT code (576 atoms): 53 s on one H100.", "a search of a defect's sites and shapes, with the learned potential PET-OMat, 2 runs (576 atoms): 125 to 337 s each on 16 vCPUs (AMD EPYC, Intel Xeon).", "r²SCAN relaxation of the defect in the dipole's cell, with a search for lower electronic states, in our DFT code, 24 runs (576 atoms): 93 to 235 s each on one H100.", "relaxations with a learned potential, and not DFT, 10 runs (576 atoms): 2 to 11 s each on one shared H100.", "r²SCAN relaxation of the host after the guest has left, in the dipole's cell, with a search for lower electronic states, in our DFT code, 2 runs (576 atoms): 73 to 93 s each on one H100.", "HSE06 single point of the defect in the dipole's cell, with a search for lower electronic states, in our DFT code, 5 runs (576 atoms): 173 to 307 s each on one H100.", "HSE06 single point of the host alone in the dipole's cell, with a search for lower electronic states, in our DFT code (576 atoms): 116 s on one H100.", "r²SCAN relaxation of carriers that the clean core traps, in the dipole's cell, with a search for lower electronic states, in our DFT code, 2 runs (576 atoms): 49 to 128 s each on one H200.", "HSE06 single point of carriers that the clean core traps, in the dipole's cell, with a search for lower electronic states, in our DFT code (576 atoms): 108 s on one H200.", "dielectric-dependent r²SCAN hybrid single point of the defect in the dipole's cell, with a search for lower electronic states, in our DFT code (576 atoms): 262 s on one H100.", "dielectric-dependent r²SCAN hybrid single point of the host alone in the dipole's cell, with a search for lower electronic states, in our DFT code (576 atoms): 146 s on one H200.", "r²SCAN relaxation of the host alone in the perfect supercell, with a search for lower electronic states, in our DFT code (576 atoms): 46 s on one H100.", "r²SCAN relaxation of the defect in the perfect supercell, with a search for lower electronic states, in our DFT code, 5 runs (576 atoms): 91 to 128 s each on one H100.", "HSE06 single point of the defect in the perfect supercell, with a search for lower electronic states, in our DFT code, 3 runs (576 atoms): 279 to 407 s each on one H100.", "HSE06 single point of the host alone in the perfect supercell, with a search for lower electronic states, in our DFT code (576 atoms): 111 s on one H200.", "dielectric-dependent r²SCAN hybrid single point of the defect in the perfect supercell, with a search for lower electronic states, in our DFT code (576 atoms): 277 s on one H100.", "dielectric-dependent r²SCAN hybrid single point of the host alone in the perfect supercell, with a search for lower electronic states, in our DFT code (576 atoms): 148 s on one H200."]}